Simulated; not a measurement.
{"formula": "CaIrPtGa2", "space_group": "P4/nmm", "property": "optical response and colour of a metal", "method": {"name": "r²SCAN", "program": "dft", "known_error": "In our tests on 21 metals, its reflectance near 633 nm missed the measured one by 4 percentage points in the median, but by 19 to 28 in copper, TiN and AuAl₂, and in an earlier test by 38 in VN."}, "notes": ["The spectrum is that of independent particles, without local fields or spin–orbit coupling. The free electrons' damping isn't calculated, but taken as 0.1 eV. The transitions between bands are smeared by 0.1 eV, and their lifetimes, which would smooth peaks and dips, are left out.", "A reflectance is a flat surface's at normal incidence, and the colour is that of its mirror reflection in daylight. They and ε are means over polarisations. The film is free-standing and has that mean ε, and the sunlight is AM1.5G. The sphere is far smaller than the wavelength, and a value for a range is a mean over photon energy. The dip is the lowest clear local minimum from 390 to 750 nm, and its place is only rough.", "The lowest plasmon is taken as the first energy at which ε₁ rises through zero with an ε₂ under 2, or under 5 if that zero is sharp. The strongest peak of energy loss can lie far higher. Over 8 eV ε₁ often grazes zero, so the plasmon can be many eV wide, and another zero could have counted. Its energy hasn't been tested against measurement."], "structure": {"origin_choice": 2, "cell": {"a": 4.274, "c": 10.128}, "sites": [["Ca", "2c", 0.25, 0.25, 0.2329], ["Ir", "2a", 0.75, 0.25, 0], ["Pt", "2c", 0.25, 0.25, 0.6313], ["Ga", "2b", 0.75, 0.25, 0.5], ["Ga", "2c", 0.25, 0.25, 0.877]], "relaxed_in": "r²SCAN", "starting_structure": "a calculated one from the Open Quantum Materials Database"}, "values": {"unscreened_plasma_energy_of_free_electrons_eV": 4.54, "least_unscreened_plasma_energy_over_polarisations_eV": 3.18, "polarisation_of_plasmon_and_onset": "across c", "lowest_plasmon_eV": 13.84, "interband_onset_eV": null, "reflectance_percent": {"450 nm": 58, "550 nm": 61, "633 nm": 60, "650 nm": 59}, "permittivity_at_633_nm": {"ε1": -4.5, "ε2": 22}, "dip_in_reflectance": {"wavelength_nm": 720, "reflectance_percent": 58}, "interband_ε2": {"0.5 eV": 61, "0.75 eV": 46, "1 eV": 25, "1.25 eV": 25, "1.5 eV": 25, "2 eV": 21, "3 eV": 8.3, "5 eV": 5.7}, "plasmonic_quality_−ε1/ε2_at_633_nm": 0.21, "colour_CIELAB": {"L*": 82, "a*": -3, "b*": 3, "C*": 4}, "sunlight_absorbed_by_an_opaque_piece_percent": 38, "daylight_through_a_10_nm_film_percent": 22, "width_of_hyperbolic_range_eV": 0.0, "absorption_of_a_small_sphere_in_water_um2_per_um3": {"400 to 700 nm": 20, "700 to 1350 nm": 5.7}, "mean_interband_ε2_from_800_to_2500_nm": 35}, "ground_state": {"method": "r²SCAN", "program": "dft", "energy_above_hull_meV_per_atom": 0, "magnetic_order": "none"}, "notes_on_the_results": {"notes": ["The free electrons' plasma energy is 4.54 eV (5.1 across c and 3.2 along c). The plasmon is given for light polarised across c, where the crystal conducts best. That polarisation's ε₁ first rises through zero at 1.71 eV, but with an ε₂ of 21 that is too damped to count as a plasmon. The lowest zero that is sharp, or has little loss, is the plasmon at 13.84 eV.", "For light polarised across c, the ε₂ of the transitions between bands is already over 1 at 0.3 eV, the lowest energy that is looked at, so no onset is given. A clear window, in which it stays under 1 just above the plasmon, is looked for only where the plasmon lies under 5 eV.", "At 633 nm, depending on the polarisation, it reflects 57% across c and 65% along c, a contrast of 7 points by the unrounded values.", "The absorption of a small sphere of it in water has no strong, clear peak between 0.5 and 5 eV, but rises to 68 μm² per μm³ by 5 eV. The sphere's plasmon needs ε₁ near −3.5 and a small ε₂.", "From 5.15 eV to 6.48 eV, ε₁ is negative for one polarisation and positive for another, and that is the widest of several such stretches. But to count as hyperbolic it has to be larger in size than ε₂ in both, and no such range is 0.05 eV wide. Within that stretch it comes nearest at 5.64 eV, where ε is 0.48 + 4.9i across c and −0.81 + 6.3i along c."]}, "run_times": {"this_property": ["r²SCAN single point with independent-particle optics (10 atoms, 294 k-points, 147-point k-mesh for the optics, 159 bands, k·p interpolation between the k-points): 47 s on 4 vCPUs (AMD EPYC)."]}}